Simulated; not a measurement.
{"formula": "SrCa8Bi6", "space_group": "R-3", "property": "Bader charges", "method": {"name": "r²SCAN+rVV10, with Bader's analysis of the density", "program": "our DFT code", "known_error": "In our tests on over 100 crystals, our DFT code's and VASP's mean charges of an element differed by 0.01 e in the median, and by about 0.3 e at most, in perchlorates, where our DFT code's match a calculation with all the electrons."}, "notes": ["Sites are numbered by element in the order of the structure's list, and are given only where an element's atoms differ by 0.05 e or more.", "A Bader charge is not an oxidation state: in a salt it's usually smaller, and in an alloy it also counts how the atoms share the space.", "Our own script averages the atoms' charges, and gives any maximum of the density on a bond between two like atoms of a non-metal or metalloid to those atoms.", "The values leave out spin–orbit coupling.", "The remaining notes are on the crystal's structure and ground state.", "Without spin–orbit coupling, the gap in r²SCAN+rVV10 of a compound of Pb, Bi or Po can be far wider than the real one, as it is in PbTe and Bi₂Te₃.", "With spin–orbit coupling a gap in r²SCAN+rVV10 is usually too narrow, so it needn't be nearer the real one than the gap without."], "values": {"mean_charges_e": {"Sr": 1.39, "Ca": 1.39, "Bi": -2.08}, "charges_of_unlike_sites_e": {"Ca1": 1.43, "Ca2": 1.37}, "mean_basin_volumes_Å3": {"Sr": 22.1, "Ca": 17.1, "Bi": 63.4}}, "structure": {"cell": {"a": 8.983, "c": 23.158}, "sites": [["Sr", "3a", 0, 0, 0], ["Ca", "6c", 0, 0, 0.3331], ["Ca", "18f", 0.0012, 0.3319, 0.1153], ["Bi", "18f", 0.0009, 0.3382, 0.9248]], "relaxed_in": "r²SCAN+rVV10", "starting_structure": "a calculated one from the Open Quantum Materials Database"}, "ground_state": {"method": "r²SCAN+rVV10", "program": "our DFT code", "energy_above_hull_meV_per_atom": 22, "magnetic_order": "none"}, "run_times": {"this_property": ["Our DFT code, r²SCAN+rVV10 single point with Bader charges (15 atoms, 98 k-points): 20 s on 16 vCPUs (AMD EPYC)."]}}